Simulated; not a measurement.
{"formula": "NpO2F2", "space_group": "R-3m", "property": "band gap", "method": {"name": "HSE06, without phonons or spin–orbit coupling", "program": "dft", "known_error": "We have no test on such magnets, and in our tests on four magnetic dioxides of actinides HSE06 missed the measured gap by 0.3 eV on average."}, "notes": ["Whether the gap is direct is judged in the zone of the magnetic cell, which is 4 times as large as the crystal's primitive cell and folds its bands.", "HSE06 with spin–orbit coupling isn't set up here for magnets.", "Spin–orbit coupling, which is left out, splits a partly filled f shell, and may change this gap markedly.", "The remaining notes are on the crystal's structure and ground state.", "A partly filled 5f shell has several states in r²SCAN, and a calculation can end in one that is up to 0.1 eV per atom above the lowest, with another gap and another ranking of the magnetic orders.", "The ground state's moments on neptunium are the spins alone, without the orbital moments that spin–orbit coupling brings. The real moments on neptunium, and their order, may be quite different, or they may vanish.", "r²SCAN puts the filled 5f levels of neptunium too high and the empty ones too low, so the real gap may be much wider than r²SCAN's, as it was by 1.5 to 2 eV in our tests of three dioxides.", "The ground state's two gaps alone don't show whether spin–orbit coupling has inverted the bands.", "r²SCAN+rVV10 can choose the wrong magnetic order, or give one to a crystal that really has none."], "caution": "Some of these results are doubtful; see the notes after them.", "structure": {"cell": {"a": 4.176, "c": 15.014}, "sites": [["Np", "3a", 0, 0, 0], ["O", "6c", 0, 0, 0.1151], ["F", "6c", 0, 0, 0.335]], "relaxed_in": "r²SCAN+rVV10", "starting_structure": "a calculated one from the Materials Project"}, "values": {"band_gap_eV": 3.6, "gap_type": "indirect, but nearly direct", "least_direct_gap_eV": 3.63, "band_gap_with_spin_orbit_eV": null, "sizes_of_the_largest_moments_within_atomic_spheres_μB": {"Np": 0.76}}, "ground_state": {"method": "r²SCAN+rVV10", "program": "dft", "energy_above_hull_meV_per_atom": 11, "band_gap_eV": 0.89, "band_gap_with_spin_orbit_eV": 0.49, "magnetic_order": "antiferromagnetic", "kind_of_order_is_decided_in_this_method": false}, "notes_on_the_results": {"notes": ["HSE06's state is the lower of two that were found with the d or f orbitals filled differently, by 3 meV per atom.", "The remaining notes are on the crystal's structure and ground state.", "The crystal lies 11 meV per atom above another structure of this formula, one from the Materials Project in space group R-3m too, with much the same sites.", "The magnetic order is undecided, since the lowest states are too close to rank with confidence.", "The pattern of the opposed spins is in doubt, since the order that was lowest in rougher runs seems to lack a change of structure by which the ground state gained.", "In its magnetic order, a distortion strains the crystal by up to 0.8%, which is averaged out in the structure that is given."]}, "run_times": {"this_property": ["HSE06 single point with band energies, 2 runs (20 atoms, 24 k-points, bands at 2 k-points, spin-polarised): 3.7 to 4.8 min each on 16 vCPUs (AMD EPYC).", "PBEsol+U single point, 2 runs (20 atoms, 12 k-points, spin-polarised): 25 to 26 s each on 4 vCPUs (AMD EPYC).", "PBEsol+U search for the lowest filling of the orbitals (20 atoms, 12 k-points, spin-polarised, light settings): 91 s on 4 vCPUs (AMD EPYC).", "Together these used 2.4 vCPU-hours."]}}